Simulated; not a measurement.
{"formula": "Sr3NiIrO6", "space_group": "R-3c", "property": "effective masses", "method": {"name": "HSE06 without spin–orbit coupling or phonons, as the bare bands' conductivity masses, averaged over each edge's carriers at 300 K", "program": "dft", "known_error": "We have no test on magnets or on bands so narrow, and in our tests on 15 crystals without moments and with gaps over 1 eV, HSE06's electron masses were typically 10% from the measured ones, while holes' are less sure."}, "notes": ["Spin–orbit coupling on its heavy atoms can change the masses markedly.", "Coordinates of k are in the reciprocal axes of the conventional cell.", "The remaining notes are on the crystal's structure and ground state.", "The ground state's two gaps alone don't show whether spin–orbit coupling has inverted the bands.", "The magnetic orders were compared without spin–orbit coupling, which is strong on Ir, and can change which is lowest.", "r²SCAN+U can choose the wrong magnetic order, or give one to a crystal that really has none."], "caution": "Some of these results are doubtful; see the notes after them.", "structure": {"cell": {"a": 9.587, "c": 11.201}, "sites": [["Sr", "18e", 0.3641, 0, 0.25], ["Ni", "6a", 0, 0, 0.25], ["Ir", "6b", 0, 0, 0], ["O", "36f", 0.0247, 0.1734, 0.3856]], "relaxed_in": "r²SCAN+U (U = 2.4 eV on Ni)", "starting_structure": "a calculated one from the Materials Project"}, "values": {"electron_mass_mₑ": 12, "electron_mass_in_the_lightest_direction_mₑ": 9.6, "electron_mass_in_the_heaviest_direction_mₑ": 13, "electron_density_of_states_mass_mₑ": 7.0, "effective_density_of_conduction_states_at_300_K_per_cm3": 4.7e+20, "hole_mass_mₑ": 2.1, "hole_mass_in_the_lightest_direction_mₑ": 1.2, "hole_mass_in_the_heaviest_direction_mₑ": 3.4, "hole_density_of_states_mass_mₑ": 1.4, "effective_density_of_valence_states_at_300_K_per_cm3": 4.4e+19}, "ground_state": {"method": "r²SCAN+U", "program": "dft", "energy_above_hull_meV_per_atom": 10, "magnetic_order": "ferrimagnetic"}, "notes_on_the_results": {"notes": ["Electrons at 300 K, from the DFT code's levels in HSE06, without spin–orbit coupling, which isn't set up here for magnets. The sums are on a k-mesh of 576 points, which is filled where there are carriers. HSE06's levels were found at 200 distinct points, and give a gap of 1.36 eV. The electrons lie in two valleys near k = (0.16, 0, 0.54).", "Over all their valleys, the conductivity mass is 13.1 mₑ in the ab plane and 9.64 along c, with a harmonic mean of 11.7. The density-of-states mass is 7.04 mₑ, and so the complexity factor is 0.5, which is that mass over the conductivity mass's harmonic mean in all three directions, both unrounded, to the power 3/2. Somewhere among the calculated states within 0.1 eV of the edge, the band meets the next of its spin.", "The electrons' edge is of the majority spin. The density-of-states mass is that of one band with both spins which would hold as many carriers. The masses are averaged over any magnetic domains, with the moments held in their order, which a real crystal may have lost at 300 K.", "Holes at 300 K, from the DFT code's levels in HSE06, without spin–orbit coupling, which isn't set up here for magnets. The sums are on a k-mesh of 1,200 points, which is filled where there are carriers. HSE06's levels were found at 257 distinct points, and give a gap of 1.36 eV. The holes lie in one valley at the zone-boundary point k = (0.5, 0.5, 0).", "Over all their valleys, the conductivity mass is 3.41 mₑ in the ab plane and 1.19 along c, with a harmonic mean of 2.11. The density-of-states mass is 1.45 mₑ, and so the complexity factor is 0.6, which is that mass over the conductivity mass's harmonic mean in all three directions, both unrounded, to the power 3/2. Among the calculated states within 0.1 eV of the edge, the next band of its spin lies at least 0.19 eV lower at the same wavevector.", "The holes' edge is of the majority spin. The density-of-states mass is that of one band with both spins which would hold as many carriers. The masses are averaged over any magnetic domains, with the moments held in their order, which a real crystal may have lost at 300 K.", "HSE06 can hold up moments and open a false gap in a compound of a 4d or 5d metal that is really a metal, as many ruthenates and molybdates are.", "Real carriers in bands so narrow often hop as small polarons, which are left out.", "The remaining notes are on the crystal's structure and ground state.", "A distortion to a lower symmetry strains the crystal by up to 1.0% and shifts atoms by up to 0.06 Å, which is averaged out in the structure that is given.", "The crystal has moments on Ir, which has no U, and in our tests on such compounds so narrow a gap in r²SCAN+U was typically a seventh of HSE06's."]}, "run_times": {"this_property": ["HSE06 single point with band energies, 53 runs (22 atoms, 30 k-points, spin-polarised): from 65 s (bands at 8 k-points) to 3.3 min (bands at 9 k-points) on 16 vCPUs, summing to 90 min."]}}